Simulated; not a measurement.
{"formula": "Y2Pd3Ga5", "space_group": "Cmc2_1", "property": "plasma frequency and Fermi velocity", "method": {"name": "r²SCAN", "program": "The DFT code and BoltzTraP2 26.3.1", "known_error": "In our tests on 28 metals, its plasma frequencies missed the measured ones by 13% in the median and were mostly too high, most of all in the magnets Fe and FeSn, at 1.7 and 2.6 times the measured."}, "notes": ["BoltzTraP2 interpolated the bands from 307 irreducible k-points. The sums over the Fermi surface are at 300 K, without spin–orbit coupling. The plasma frequency is Drude's, unscreened. All electrons are taken to have one mean free path λ, which isn't calculated. Correlations that make electrons heavier are left out."], "values": {"plasma_frequency_eV": 3.76, "rms_fermi_velocity_1e5_m_per_s": 5.07, "resistivity_times_mean_free_path_1e-16_ohm_m2": 18.7, "lowest_plasma_frequency_eV": 2.21, "highest_plasma_frequency_eV": 5.17, "resistivity_times_mean_free_path_along_best_axis_1e-16_ohm_m2": 10.4, "resistivity_times_mean_free_path_along_worst_axis_1e-16_ohm_m2": 50.1}, "structure": {"cell": {"a": 4.364, "b": 24.611, "c": 6.682}, "sites": [["Y", "4a", 0, 0.016, 0], ["Y", "4a", 0, 0.3252, 0.0241], ["Pd", "4a", 0, 0.1058, 0.7286], ["Pd", "4a", 0, 0.275, 0.5359], ["Pd", "4a", 0, 0.4462, 0.7867], ["Ga", "4a", 0, 0.1042, 0.3333], ["Ga", "4a", 0, 0.2058, 0.8329], ["Ga", "4a", 0, 0.2087, 0.2331], ["Ga", "4a", 0, 0.3775, 0.4866], ["Ga", "4a", 0, 0.4494, 0.1849]], "relaxed_in": "r²SCAN", "starting_structure": "a calculated one from the Alexandria database"}, "ground_state": {"method": "r²SCAN", "program": "dft", "energy_above_hull_meV_per_atom": 33, "magnetic_order": "none"}, "notes_on_the_results": {"notes": ["The plasma frequency is 5.17 eV along a, 3.31 along c and 2.21 along b, with a root mean square of 3.76. On their own k-mesh, these sums have 0.38 states per eV and atom at the Fermi level.", "The resistivity times λ is 10.4 × 10⁻¹⁶ Ω m² along a, 22.2 along c and 50.1 along b, with a harmonic mean of 18.7.", "The remaining notes are on the crystal's structure and ground state.", "The crystal lies 33 meV per atom above another structure of this formula, one from Alexandria in space group Ibam."]}, "run_times": {"this_property": ["r²SCAN single point with band energies, 5 runs (20 atoms, 120 k-points): from 28 s (bands at 62 k-points) to 3.0 min (bands at 320 k-points) on 16 vCPUs (Intel Xeon), summing to 8.2 min.", "BoltzTraP2, band interpolation and Boltzmann transport, 3 runs (20 atoms, 12 bands): from 5 s (62 irreducible k-points) to 6 s (307 irreducible k-points) on 4 vCPUs (AMD EPYC), summing to 17 s.", "Together these used 2.2 vCPU-hours."]}}